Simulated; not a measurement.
{"formula": "Tl2PdSe2", "space_group": "Pbam", "property": "surface energy and work function", "of": {"face": "(0 1 0)", "termination": "Tl, with Se at 0.46 Å beneath it as cut"}, "method": {"name": "r²SCAN+rVV10 on a slab", "program": "dft", "known_error": "In our r²SCAN tests, work functions were 0.2 eV too low on average and up to 0.7 (37 faces of 16 crystals), and five elements' mean surface energies within 21% of measurement; compounds' are untested."}, "notes": ["The surface stress is rough: in our test on one face of a metal, it went from 0.8 to 1.9 N/m with the mesh and the thickness.", "The cut breaks 17.9 Tl–Se (3.27 Å) bonds per nm², besides 9.0 Tl–Tl (3.74 Å) contacts, for the two new faces together.", "The slab is bare and stoichiometric. A learned potential (PET-OMat) chose its cut and starting positions, from which r²SCAN+rVV10 relaxed it. A reconstruction may have been missed, and no other thickness was tried.", "The values leave out spin–orbit coupling."], "caution": "Some of these results are doubtful; see the notes after them.", "structure": {"cell": {"a": 6.035, "b": 11.373, "c": 3.695}, "sites": [["Tl", "4g", 0.1131, 0.347, 0], ["Pd", "2a", 0, 0, 0], ["Se", "4h", 0.1795, 0.1124, 0.5]], "relaxed_in": "r²SCAN+rVV10", "starting_structure": "a calculated one from the Materials Project", "slab": {"atoms": 10, "thickness_A": 11.4, "surface_cell": {"a": 3.69, "b": 6.04, "gamma": 90.0}}}, "values": {"surface_energy_J_per_m2": 0.38, "work_function_eV": null, "tensile_surface_stress_averaged_over_directions_N_per_m": 0.6, "outer_atoms_move_out_from_slab_middle_A": {"Tl": -0.12}}, "ground_state": {"method": "r²SCAN+rVV10", "program": "dft", "energy_above_hull_meV_per_atom": 0, "magnetic_order": "none"}, "notes_on_the_results": {"notes": ["The crystal has next to no gap, but the slab has one of 0.56 eV, and its Fermi level is taken at the middle of that. So its levels are unreliable, and aren't given as values.", "The atoms of so soft a crystal can stay where the learned potential left them, with forces under the limit, so the outer atoms' moves are unsure.", "The remaining notes are on the crystal's structure and ground state.", "The ground state's bands, in r²SCAN+rVV10, touch or overlap only slightly, and that functional can close a real gap.", "Spin–orbit coupling takes the ground state's density of states at the Fermi level from 0.08 to 0.12 per eV per atom."]}, "run_times": {"this_property": ["The learned potential PET-OMat, first guess at the structure, which DFT may not use (10 atoms): 11 s on 4 vCPUs (AMD EPYC).", "The learned potential PET-OMat, screening and relaxations of candidate slabs, 3 runs (at most 112 atoms): from 18 s (1 face) to 6.4 min (14 faces) on 16 vCPUs (AMD EPYC), summing to 7.7 min.", "r²SCAN+rVV10 relaxation in a fixed cell, 5 runs (cell with vacuum): from 17 s (10 atoms, 60 k-points, 4 steps) to 2.1 min (30 atoms, 40 k-points, 6 steps) on 16 vCPUs, summing to 5.8 min.", "r²SCAN+rVV10 single point, 8 runs: from 11 s (10 atoms, 135 k-points, cell with vacuum) to 48 s (10 atoms, 975 k-points) on 16 vCPUs, summing to 4.2 min.", "r²SCAN+rVV10 single point with band energies (10 atoms, 135 k-points, bands at 26 k-points, cell with vacuum): 26 s on 16 vCPUs (Intel Xeon).", "Together these used 4.9 vCPU-hours.", "These runs were for 5 cuts of its faces together."]}}